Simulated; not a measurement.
{"formula": "Mg3Mn2Ga", "space_group": "Fd-3m", "property": "electric field gradients and quadrupole couplings", "method": {"name": "r²SCAN", "program": "dft", "known_error": "In our tests on 74 crystals, none a known magnet or with a U, 83 quadrupole couplings lay typically 10% from the measured ones, but small ones can be far off, and in four salts with nearly degenerate d orbitals Fe's Mössbauer splittings were mostly 1.6 to 3 times too large."}, "notes": ["The gradients are for atoms at rest. Vzz is the tensor's principal value of largest size. A coupling is the size of eQVzz/h, for the isotope's tabulated quadrupole moment Q (Stone, IAEA, INDC(NDS)-0833, 2021).", "The remaining notes are on the crystal's structure and ground state.", "r²SCAN can give a metal moments that are too large, or that the real one lacks, and can choose the wrong order.", "r²SCAN's large moments on Mn made several metals' volumes over 5% too large in our tests."], "caution": "Some of these results are doubtful; see the notes after them.", "values": {"sites": {"Mg": {"Vzz_1e21_V_per_m2": -1.02, "asymmetry": 0.5, "isotope": "25Mg", "quadrupole_coupling_size_MHz": 4.9, "highest_NQR_line_MHz": 1.41}, "Mn": {"Vzz_1e21_V_per_m2": -3.42, "asymmetry": 0.2, "isotope": "55Mn", "quadrupole_coupling_size_MHz": 27.3, "highest_NQR_line_MHz": 8.11}, "Ga": {"Vzz_1e21_V_per_m2": -10.3, "asymmetry": 0.08, "Vzz_axis": "along ⟨111⟩", "isotope": "69Ga", "quadrupole_coupling_size_MHz": 42.4, "highest_NQR_line_MHz": 21.2}}}, "structure": {"origin_choice": 2, "cell": {"a": 12.109}, "sites": [["Mg", "48f", 0.4331, 0.125, 0.125], ["Mn", "32e", 0.2054, 0.2054, 0.2054], ["Ga", "16c", 0, 0, 0]], "relaxed_in": "r²SCAN", "starting_structure": "a guess, made by putting other elements into another crystal's structure, and relaxing or resizing it with learned potentials"}, "ground_state": {"method": "r²SCAN", "program": "dft", "energy_above_hull_meV_per_atom": 0, "magnetic_order": "antiferromagnetic"}, "notes_on_the_results": {"notes": ["Among the atoms of Ga, Vzz lies along 4 different directions.", "By Löwdin's projections, Ga's p orbital along the axis of Vzz holds 1.16 electrons, and the two across it 1.14 each on average. These counts move charge from anions to cations, so they compare only between sites with like neighbours, and to about 0.03 electron. In our tests an imbalance of under 0.2 electron followed the gradient poorly.", "At Mg and Mn, a coarser mesh of k-points may change the gradient by up to a quarter, or by 0.04 × 10²¹ V/m² where it is small.", "The gradients are those of the magnetic state, whose order, uneven filling of the orbitals or slight distortion can give a site a gradient or an asymmetry that the structure's symmetry forbids. Where it makes a site's atoms differ, the largest is given. Vzz runs from −10.3 to −8.9 at Ga and from −1.02 to −0.95 at Mg. An NQR line leaves out the hyperfine field of that order, which would split it.", "The remaining notes are on the crystal's structure and ground state.", "In its magnetic order, a distortion strains the crystal by up to 0.5% and shifts atoms by up to 0.03 Å, which is averaged out in the structure that is given."]}, "run_times": {"this_property": ["r²SCAN single point with electric field gradients, 2 runs (48 atoms, spin-polarised): 47 s (64 k-points) and 80 s (108 k-points) on 16 vCPUs (Intel Xeon).", "r²SCAN single point (48 atoms, 108 k-points, spin-polarised): 3.2 min on 16 vCPUs (Intel Xeon).", "Together these used 85 vCPU-minutes."]}}